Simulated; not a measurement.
{"series": "XPS lines: Interstitial O inside the electrode, for monoclinic HfO₂ between electrodes, by the electrode", "what_changes": "the electrode. The atom with the hole differs too, as each member says", "about": "These values are gathered from the members' own records, and the series may have further members that aren't given here. A pair of members is compared in the methods that have both. The methods disagree on it if two put it in opposite orders, each by more than any stated margin, and it's otherwise too close to tell if one is within that margin. Signs are counted likewise. A percentage is null where the mean size is within the margin. Agreement between methods doesn't show that they're right.", "quantities": [{"quantity": "the change that the defect makes in an atom's N 1s binding energy, in eV", "methods_and_checks": ["XPS binding energies by ΔSCF in VASP 6.6.1, with plane waves to 420 eV and PAW potentials, in the meta-GGA r²SCAN, the meta-GGA LAK and the GGA PBEsol, each self-consistent. A binding energy is the total energy with one core electron taken from one atom, less the ground state's, with the atoms held. The valence electrons relax about the hole. The hole is spherical and has no spin, and the other core electrons are frozen, so there are no multiplets, spin–orbit splittings, satellites or widths. The structures were relaxed beforehand in our DFT code's r²SCAN. The runs have the one k-point (¼, ¼, 0), 0.2 eV of Gaussian smearing and no spin. The electron goes to the Fermi level, so the cell stays neutral. The hole's periodic images are removed by this study's own model of a Gaussian charge between grounded plates, with the oxide's calculated optical permittivity. The metal's electrons screen the hole, partly on its own atom, whose gain is counted in the bands within about 1 eV of the Fermi level. Holes are made only in the metal and within about 5.5 Å of it, since in so small a cell a further one and its images can pull the oxide's conduction band down to the Fermi level. The defect has the lowest form that a search found near its site, from starts that were built by rule or proposed by learned potentials. It's named as it was built, and its bonds show what it became. Only a few of the added and near atoms have a hole. Most near ones were picked for a bond to an added atom or for the largest change of their potential in our DFT code, so they aren't typical. The Fermi level sets its charge. Its own images are removed by that model too, with the static permittivity and a charge that is fitted to the far atoms' levels. Each binding energy is calculated as a difference from the same line in a gas, and put on an absolute scale by the measured N 1s at 405.56 eV in NH₃ (as given in Huang, J. Chem. Theory Comput., 20, 7990, 2024). A shift uses no measured value. Against measurements, this study's HSE06 values (r²SCAN's at metals) were off on average by 0.32 eV (28.4%) in 55 shifts of atoms at interfaces or defects (with the right sign in 50 of the 51 of 0.3 eV or more), 0.33 eV (12.1%) in 16 shifts between layers (with the right sign in 16 of the 16 of 0.3 eV or more) and 0.42 eV (42% of a typical shift of 1 eV) in 38 lines counted from another element's or from a metal's Fermi level. Our marks are 25% with nine right signs in ten for each of the first two groups, and 0.5 eV for the third. By those, the first misses. Without GeO₂'s values, whose miss led us to change Ge's PAW file, the first group was 0.29 eV (26.6%) off, and the first misses. 49 more measured values have no calculated one. A measured peak's assignment to a bonding is itself often inferred, and some were measured on another shell, as Ga's and Ge's 3d. As a test of the frozen core, HSE06's shifts between gas molecules were set against all-electron ΔSCF in PySCF: N 1s was, on average over 5 shifts, 0.07 eV (2%) off. Each value is one atom's, in one small model, and atoms of one bonding differ by a few tenths of an eV in a glass. The core is frozen but for the hole."], "members": [{"member": "TaN(001), on the oxide's (001) face: interstitial O, 3.4 Å into the electrode from the electrode's outer plane at interface 1: N82, 2.4 Å from the defect's centre, with bonds to five Ta", "note": "With the defect, 4 bonds beyond the defect's own atoms have formed or broken, so the changes include a rearrangement of the stack.", "r²SCAN": -0.78, "LAK": -0.79, "PBEsol": -0.78}, {"member": "TiN(001) with 3.7 more O per nm², on the oxide's (010) face: interstitial O, 2.3 Å into the electrode from the electrode's outer plane at interface 1: N89, 2.5 Å from the defect's centre, with bonds to three Ti and one N", "note": "With the defect, N89 lies 2.2 Å from its own site in the clean stack; the added O297 has taken the site of N89; 7 bonds beyond the defect's own atoms have formed or broken, so the changes include a rearrangement of the stack.", "r²SCAN": 0.63, "LAK": 0.6, "PBEsol": 0.6}, {"member": "TiN(001) with 7.5 more O per nm², on the oxide's (010) face: interstitial O, 2.4 Å into the electrode from the electrode's outer plane at interface 1: N73, 2.9 Å from the defect's centre, with bonds to five Ti", "note": "With the defect, the added O305 has taken the site of N90, which has moved by 2.6 Å; 9 bonds beyond the defect's own atoms have formed or broken, so the changes include a rearrangement of the stack.", "r²SCAN": -0.19, "LAK": -0.2, "PBEsol": -0.16}, {"member": "TiN(001), on the oxide's (010) face: interstitial O, 2.3 Å into the electrode from the electrode's outer plane at interface 1: N81, 2.5 Å from the defect's centre, with bonds to four Ti and one N", "note": "With the defect, N81 lies 2.3 Å from its own site in the clean stack; the added O289 has taken the site of N81; 8 bonds beyond the defect's own atoms have formed or broken, so the changes include a rearrangement of the stack.", "r²SCAN": 0.97, "LAK": 0.95, "PBEsol": 0.95}], "agreement": {"margin": 0.1, "all methods": {"on_each_member's_sign": {"agree": 4, "disagree": 0}, "on_each_pair's_order": {"agree": 6, "disagree": 0}}, "LAK against r²SCAN": {"on_each_member's_sign": {"agree": 4, "disagree": 0}, "on_each_pair's_order": {"agree": 6, "disagree": 0}, "mean_difference": -0.0175, "mean_absolute_difference_as_percent_of_the_mean_size": 2.7, "mean_absolute_difference_in_changes_between_members_as_percent_of_their_mean_size": 1.2}, "PBEsol against r²SCAN": {"on_each_member's_sign": {"agree": 4, "disagree": 0}, "on_each_pair's_order": {"agree": 6, "disagree": 0}, "mean_difference": -0.005, "mean_absolute_difference_as_percent_of_the_mean_size": 3.1, "mean_absolute_difference_in_changes_between_members_as_percent_of_their_mean_size": 3.3}}}, {"quantity": "the added atom's O 1s binding energy from the Fermi level, in eV", "methods_and_checks": ["XPS binding energies by ΔSCF in VASP 6.6.1, with plane waves to 420 eV and PAW potentials, in the meta-GGA r²SCAN, the meta-GGA LAK and the GGA PBEsol, each self-consistent. A binding energy is the total energy with one core electron taken from one atom, less the ground state's, with the atoms held. The valence electrons relax about the hole. The hole is spherical and has no spin, and the other core electrons are frozen, so there are no multiplets, spin–orbit splittings, satellites or widths. The structures were relaxed beforehand in our DFT code's r²SCAN. The runs have the one k-point (¼, ¼, 0), 0.2 eV of Gaussian smearing and no spin. The electron goes to the Fermi level, so the cell stays neutral. The hole's periodic images are removed by this study's own model of a Gaussian charge between grounded plates, with the oxide's calculated optical permittivity. The metal's electrons screen the hole, partly on its own atom, whose gain is counted in the bands within about 1 eV of the Fermi level. Holes are made only in the metal and within about 5.5 Å of it, since in so small a cell a further one and its images can pull the oxide's conduction band down to the Fermi level. The defect has the lowest form that a search found near its site, from starts that were built by rule or proposed by learned potentials. It's named as it was built, and its bonds show what it became. Only a few of the added and near atoms have a hole. Most near ones were picked for a bond to an added atom or for the largest change of their potential in our DFT code, so they aren't typical. The Fermi level sets its charge. Its own images are removed by that model too, with the static permittivity and a charge that is fitted to the far atoms' levels. Each binding energy is calculated as a difference from the same line in a gas, and put on an absolute scale by the measured O 1s at 539.9 eV in H₂O (as given in Huang, J. Chem. Theory Comput., 20, 7990, 2024). A shift uses no measured value. Against measurements, this study's HSE06 values (r²SCAN's at metals) were off on average by 0.32 eV (28.4%) in 55 shifts of atoms at interfaces or defects (with the right sign in 50 of the 51 of 0.3 eV or more), 0.33 eV (12.1%) in 16 shifts between layers (with the right sign in 16 of the 16 of 0.3 eV or more) and 0.42 eV (42% of a typical shift of 1 eV) in 38 lines counted from another element's or from a metal's Fermi level. Our marks are 25% with nine right signs in ten for each of the first two groups, and 0.5 eV for the third. By those, the first misses. Without GeO₂'s values, whose miss led us to change Ge's PAW file, the first group was 0.29 eV (26.6%) off, and the first misses. 49 more measured values have no calculated one. A measured peak's assignment to a bonding is itself often inferred, and some were measured on another shell, as Ga's and Ge's 3d. Of the shifts in the first two groups, O's 12 were 0.50 eV (32.1%) off. As a test of the frozen core, HSE06's shifts between gas molecules were set against all-electron ΔSCF in PySCF: O 1s was, on average over 15 shifts, 0.02 eV (1%) off. Each value is one atom's, in one small model, and atoms of one bonding differ by a few tenths of an eV in a glass. The core is frozen but for the hole."], "members": [{"member": "TaN(001), on the oxide's (001) face: interstitial O, 3.4 Å into the electrode from the electrode's outer plane at interface 1: O311, added, with bonds to four Ta", "note": "With the defect, 4 bonds beyond the defect's own atoms have formed or broken, so the changes include a rearrangement of the stack.", "r²SCAN": 531.31, "LAK": 531.22, "PBEsol": 531.55}, {"member": "TiN(001) with 3.7 more O per nm², on the oxide's (010) face: interstitial O, 2.3 Å into the electrode from the electrode's outer plane at interface 1: O297, added, with bonds to five Ti", "note": "With the defect, N89 lies 2.2 Å from its own site in the clean stack; the added O297 has taken the site of N89; 7 bonds beyond the defect's own atoms have formed or broken, so the changes include a rearrangement of the stack.", "r²SCAN": 530.67, "LAK": 530.66, "PBEsol": 530.75}, {"member": "TiN(001) with 7.5 more O per nm², on the oxide's (010) face: interstitial O, 2.4 Å into the electrode from the electrode's outer plane at interface 1: O305, added, with bonds to five Ti", "note": "With the defect, the added O305 has taken the site of N90, which has moved by 2.6 Å; 9 bonds beyond the defect's own atoms have formed or broken, so the changes include a rearrangement of the stack.", "r²SCAN": 530.87, "LAK": 530.88, "PBEsol": 530.93}, {"member": "TiN(001), on the oxide's (010) face: interstitial O, 2.3 Å into the electrode from the electrode's outer plane at interface 1: O289, added, with bonds to five Ti", "note": "With the defect, N81 lies 2.3 Å from its own site in the clean stack; the added O289 has taken the site of N81; 8 bonds beyond the defect's own atoms have formed or broken, so the changes include a rearrangement of the stack.", "r²SCAN": 530.97, "LAK": 530.97, "PBEsol": 531.05}, {"member": "Ti₃AlC(001), on the oxide's (001) face: interstitial O, 4.1 Å into the electrode from the electrode's outer plane at interface 1: O277, added, with bonds to four Ti and one Al", "r²SCAN": 531.65, "LAK": 531.5, "PBEsol": 531.82}, {"member": "W(110) with 5.6 more O per nm², on the oxide's (010) face: interstitial O, 3.5 Å into the electrode from the electrode's outer plane at interface 1: O256, added, with bonds to five W", "r²SCAN": 532.22, "LAK": 532.03, "PBEsol": 532.51}, {"member": "W(110), on the oxide's (010) face: interstitial O, 2.5 Å into the electrode from the electrode's outer plane at interface 1: O244, added, with bonds to five W", "r²SCAN": 532.22, "LAK": 532.01, "PBEsol": 532.52}], "agreement": {"margin": 0.1, "all methods": {"on_each_member's_sign": {"agree": 7, "disagree": 0}, "on_each_pair's_order": {"agree": 19, "disagree": 0, "too_close_to_tell": 2}}, "LAK against r²SCAN": {"on_each_member's_sign": {"agree": 7, "disagree": 0}, "on_each_pair's_order": {"agree": 19, "disagree": 0, "too_close_to_tell": 2}, "mean_difference": -0.0914, "mean_absolute_difference_as_percent_of_the_mean_size": 0.0, "mean_absolute_difference_in_changes_between_members_as_percent_of_their_mean_size": 14.7}, "PBEsol against r²SCAN": {"on_each_member's_sign": {"agree": 7, "disagree": 0}, "on_each_pair's_order": {"agree": 19, "disagree": 0, "too_close_to_tell": 2}, "mean_difference": 0.174, "mean_absolute_difference_as_percent_of_the_mean_size": 0.0, "mean_absolute_difference_in_changes_between_members_as_percent_of_their_mean_size": 16.2}}}, {"quantity": "the change that the defect makes in an atom's Ti 2p binding energy, in eV", "methods_and_checks": ["XPS binding energies by ΔSCF in VASP 6.6.1, with plane waves to 420 eV and PAW potentials, in the meta-GGA r²SCAN, the meta-GGA LAK and the GGA PBEsol, each self-consistent. A binding energy is the total energy with one core electron taken from one atom, less the ground state's, with the atoms held. The valence electrons relax about the hole. The hole is spherical and has no spin, and the other core electrons are frozen, so there are no multiplets, spin–orbit splittings, satellites or widths. The structures were relaxed beforehand in our DFT code's r²SCAN. The runs have the one k-point (¼, ¼, 0), 0.2 eV of Gaussian smearing and no spin. The electron goes to the Fermi level, so the cell stays neutral. The hole's periodic images are removed by this study's own model of a Gaussian charge between grounded plates, with the oxide's calculated optical permittivity. The metal's electrons screen the hole, partly on its own atom, whose gain is counted in the bands within about 1 eV of the Fermi level. Holes are made only in the metal and within about 5.5 Å of it, since in so small a cell a further one and its images can pull the oxide's conduction band down to the Fermi level. The defect has the lowest form that a search found near its site, from starts that were built by rule or proposed by learned potentials. It's named as it was built, and its bonds show what it became. Only a few of the added and near atoms have a hole. Most near ones were picked for a bond to an added atom or for the largest change of their potential in our DFT code, so they aren't typical. The Fermi level sets its charge. Its own images are removed by that model too, with the static permittivity and a charge that is fitted to the far atoms' levels. Each binding energy is calculated as a difference from the same line in a gas, and put on an absolute scale by the measured Ti 2p₃/₂ at 465.4 eV in TiCl₄ (as given in Kahk, Faraday Discuss., 236, 364, 2022). A shift uses no measured value. Against measurements, this study's HSE06 values (r²SCAN's at metals) were off on average by 0.32 eV (28.4%) in 55 shifts of atoms at interfaces or defects (with the right sign in 50 of the 51 of 0.3 eV or more), 0.33 eV (12.1%) in 16 shifts between layers (with the right sign in 16 of the 16 of 0.3 eV or more) and 0.42 eV (42% of a typical shift of 1 eV) in 38 lines counted from another element's or from a metal's Fermi level. Our marks are 25% with nine right signs in ten for each of the first two groups, and 0.5 eV for the third. By those, the first misses. Without GeO₂'s values, whose miss led us to change Ge's PAW file, the first group was 0.29 eV (26.6%) off, and the first misses. 49 more measured values have no calculated one. A measured peak's assignment to a bonding is itself often inferred, and some were measured on another shell, as Ga's and Ge's 3d. As a test of the frozen core, HSE06's shifts between gas molecules were set against all-electron ΔSCF in PySCF: Ti 2p was, in one shift, 0.29 eV (7%) too large. Each value is one atom's, in one small model, and atoms of one bonding differ by a few tenths of an eV in a glass. The core is frozen but for the hole."], "members": [{"member": "TiN(001) with 3.7 more O per nm², on the oxide's (010) face: interstitial O, 2.3 Å into the electrode from the electrode's outer plane at interface 1: Ti95, bonded to the added O, with bonds to five N and one O", "note": "With the defect, N89 lies 2.2 Å from its own site in the clean stack; the added O297 has taken the site of N89; 7 bonds beyond the defect's own atoms have formed or broken, so the changes include a rearrangement of the stack.", "r²SCAN": 0.13, "LAK": 0.12, "PBEsol": 0.12}, {"member": "TiN(001) with 7.5 more O per nm², on the oxide's (010) face: interstitial O, 2.4 Å into the electrode from the electrode's outer plane at interface 1: Ti72, bonded to the added O, with bonds to five N and one O", "note": "With the defect, the added O305 has taken the site of N90, which has moved by 2.6 Å; 9 bonds beyond the defect's own atoms have formed or broken, so the changes include a rearrangement of the stack.", "r²SCAN": 0.12, "LAK": 0.13, "PBEsol": 0.11}, {"member": "TiN(001), on the oxide's (010) face: interstitial O, 2.3 Å into the electrode from the electrode's outer plane at interface 1: Ti93, bonded to the added O, with bonds to five N and one O", "note": "With the defect, N81 lies 2.3 Å from its own site in the clean stack; the added O289 has taken the site of N81; 8 bonds beyond the defect's own atoms have formed or broken, so the changes include a rearrangement of the stack.", "r²SCAN": 0.09, "LAK": 0.09, "PBEsol": 0.09}, {"member": "Ti₃AlC(001), on the oxide's (001) face: interstitial O, 4.1 Å into the electrode from the electrode's outer plane at interface 1: Ti20, bonded to the added O, with bonds to two Al, two C and one O", "r²SCAN": 0.29, "LAK": 0.29, "PBEsol": 0.27}], "agreement": {"margin": 0.1, "all methods": {"on_each_member's_sign": {"agree": 3, "disagree": 0, "too_close_to_tell": 1}, "on_each_pair's_order": {"agree": 3, "disagree": 0, "too_close_to_tell": 3}}, "LAK against r²SCAN": {"on_each_member's_sign": {"agree": 3, "disagree": 0, "too_close_to_tell": 1}, "on_each_pair's_order": {"agree": 3, "disagree": 0, "too_close_to_tell": 3}, "mean_difference": 0.0, "mean_absolute_difference_as_percent_of_the_mean_size": 3.2, "mean_absolute_difference_in_changes_between_members_as_percent_of_their_mean_size": 9.8}, "PBEsol against r²SCAN": {"on_each_member's_sign": {"agree": 3, "disagree": 0, "too_close_to_tell": 1}, "on_each_pair's_order": {"agree": 3, "disagree": 0, "too_close_to_tell": 3}, "mean_difference": -0.01, "mean_absolute_difference_as_percent_of_the_mean_size": 6.3, "mean_absolute_difference_in_changes_between_members_as_percent_of_their_mean_size": 9.8}}}, {"quantity": "the change that the defect makes in an atom's W 4f binding energy, in eV", "methods_and_checks": ["XPS binding energies by ΔSCF in VASP 6.6.1, with plane waves to 420 eV and PAW potentials, in the meta-GGA r²SCAN, the meta-GGA LAK and the GGA PBEsol, each self-consistent. A binding energy is the total energy with one core electron taken from one atom, less the ground state's, with the atoms held. The valence electrons relax about the hole. The hole is spherical and has no spin, and the other core electrons are frozen, so there are no multiplets, spin–orbit splittings, satellites or widths. The structures were relaxed beforehand in our DFT code's r²SCAN. The runs have the one k-point (¼, ¼, 0), 0.2 eV of Gaussian smearing and no spin. The electron goes to the Fermi level, so the cell stays neutral. The hole's periodic images are removed by this study's own model of a Gaussian charge between grounded plates, with the oxide's calculated optical permittivity. The metal's electrons screen the hole, partly on its own atom, whose gain is counted in the bands within about 1 eV of the Fermi level. Holes are made only in the metal and within about 5.5 Å of it, since in so small a cell a further one and its images can pull the oxide's conduction band down to the Fermi level. The defect has the lowest form that a search found near its site, from starts that were built by rule or proposed by learned potentials. It's named as it was built, and its bonds show what it became. Only a few of the added and near atoms have a hole. Most near ones were picked for a bond to an added atom or for the largest change of their potential in our DFT code, so they aren't typical. The Fermi level sets its charge. Its own images are removed by that model too, with the static permittivity and a charge that is fitted to the far atoms' levels. Each binding energy is calculated as a difference from the same line in a gas, and put on an absolute scale by the measured W 4f₇/₂ at 37.92 eV in W(CO)₆ (as given in Chen, Lawrence Berkeley Laboratory preprint LBL-11443, 1980). A shift uses no measured value. Against measurements, this study's HSE06 values (r²SCAN's at metals) were off on average by 0.32 eV (28.4%) in 55 shifts of atoms at interfaces or defects (with the right sign in 50 of the 51 of 0.3 eV or more), 0.33 eV (12.1%) in 16 shifts between layers (with the right sign in 16 of the 16 of 0.3 eV or more) and 0.42 eV (42% of a typical shift of 1 eV) in 38 lines counted from another element's or from a metal's Fermi level. Our marks are 25% with nine right signs in ten for each of the first two groups, and 0.5 eV for the third. By those, the first misses. Without GeO₂'s values, whose miss led us to change Ge's PAW file, the first group was 0.29 eV (26.6%) off, and the first misses. 49 more measured values have no calculated one. A measured peak's assignment to a bonding is itself often inferred, and some were measured on another shell, as Ga's and Ge's 3d. Of the shifts in the first two groups, W's 3 were 0.08 eV (22%) off, too small. As a test of the frozen core, HSE06's shifts between gas molecules were set against all-electron ΔSCF in PySCF: W 4f was, in one shift, 0.20 eV (5%) too large. Each value is one atom's, in one small model, and atoms of one bonding differ by a few tenths of an eV in a glass. The core is frozen but for the hole."], "members": [{"member": "W(110) with 5.6 more O per nm², on the oxide's (010) face: interstitial O, 3.5 Å into the electrode from the electrode's outer plane at interface 1: W31, bonded to the added O, with bonds to ten W and one O", "r²SCAN": 0.19, "LAK": 0.2, "PBEsol": 0.17}, {"member": "W(110) with 5.6 more O per nm², on the oxide's (010) face: interstitial O, 3.5 Å into the electrode from the electrode's outer plane at interface 1: W42, bonded to the added O, with bonds to ten W and one O", "r²SCAN": 0.28, "LAK": 0.3, "PBEsol": 0.26}, {"member": "W(110), on the oxide's (010) face: interstitial O, 2.5 Å into the electrode from the electrode's outer plane at interface 1: W51, bonded to the added O, with bonds to ten W and one O", "r²SCAN": 0.33, "LAK": 0.35, "PBEsol": 0.3}, {"member": "W(110), on the oxide's (010) face: interstitial O, 2.5 Å into the electrode from the electrode's outer plane at interface 1: W53, bonded to the added O, with bonds to ten W and one O", "r²SCAN": 0.29, "LAK": 0.3, "PBEsol": 0.26}], "agreement": {"margin": 0.1, "all methods": {"on_each_member's_sign": {"agree": 4, "disagree": 0}, "on_each_pair's_order": {"agree": 1, "disagree": 0, "too_close_to_tell": 5}}, "LAK against r²SCAN": {"on_each_member's_sign": {"agree": 4, "disagree": 0}, "on_each_pair's_order": {"agree": 1, "disagree": 0, "too_close_to_tell": 5}, "mean_difference": 0.015, "mean_absolute_difference_as_percent_of_the_mean_size": 5.5, "mean_absolute_difference_in_changes_between_members_as_percent_of_their_mean_size": null}, "PBEsol against r²SCAN": {"on_each_member's_sign": {"agree": 4, "disagree": 0}, "on_each_pair's_order": {"agree": 1, "disagree": 0, "too_close_to_tell": 5}, "mean_difference": -0.025, "mean_absolute_difference_as_percent_of_the_mean_size": 9.2, "mean_absolute_difference_in_changes_between_members_as_percent_of_their_mean_size": null}}}]}